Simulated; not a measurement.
{"formula": "V2FeAl", "space_group": "I4/mmm", "property": "orbital make-up of the electronic states", "method": {"name": "r²SCAN, with Löwdin's projections of the states", "program": "our DFT code", "known_error": "In our tests on 61 crystals, our DFT code and VASP agreed within 0.05 eV on a centre and 1 point on a share nine times in ten, but another choice of orbitals often changes a share by 10 to 60% of itself, and typically moves a centre by 0.1 eV, or by 0.3 for an early metal's d and 0.7 for a metal's p."}, "notes": ["Our DFT code projects the states on free atoms' orbitals, made orthogonal by Löwdin's method, and our own script averages over energy, so counts and shares are approximate.", "A shell's centre is the mean energy of the middle 80% of its filled states, over all its element's atoms, and its marks are the means around their 10% and 90% points. Its count includes its share of the bonds, so a formally empty shell has one too.", "Energies are from the Fermi level, and states are counted down to −12 eV, or −17 for V 3d and Al 3p. A shell may have gaps between its marks, so its centre is a mean and needn't be a level. Weight in a distant band can pull a mark far out, and the centre too.", "Densities of states are of both spins, and are converged to about 5%, except beside narrow peaks and in dips. Those at the Fermi level are averaged over about 0.1 eV, so beside a steep edge they take in its tail.", "The rest of the states lies in shells that aren't named, such as most elements' outer s, or in no orbital, as between the atoms. Most metals' empty p shells aren't projected on, so their neighbours' counts and shares take in part of that weight.", "The remaining notes are on the crystal's structure and ground state.", "r²SCAN puts the magnetic metals Cr, Fe and Co too low in energy beside many of their compounds, so one that has been made can seem unstable, most of all where that element is among its competing phases.", "r²SCAN can give a metal moments that are too large, or that the real one lacks, and can choose the wrong order."], "structure": {"cell": {"a": 4.194, "c": 12.006}, "sites": [["V", "4c", 0, 0.5, 0], ["V", "4e", 0, 0, 0.1302], ["Fe", "4d", 0, 0.5, 0.25], ["Al", "4e", 0, 0, 0.368]], "relaxed_in": "r²SCAN", "starting_structure": "a calculated one from the Alexandria database"}, "values": {"filled_shells": {"V 3d": {"electrons_per_atom": 4.0, "centre_eV": -1.54, "lower_mark_eV": -3.6, "upper_mark_eV": -0.4}, "Fe 3d": {"electrons_per_atom": 6.8, "centre_eV": -2.79, "lower_mark_eV": -4.3, "upper_mark_eV": -1.0}, "Al 3p": {"electrons_per_atom": 2.7, "centre_eV": -3.05, "lower_mark_eV": -5.7, "upper_mark_eV": -0.8}}, "states_at_the_fermi_level_per_eV_per_atom": 0.61, "mean_states_per_eV_per_atom_in_ranges_from_the_fermi_level": {"−1.5 to 0 eV": 1.12, "−0.3 to 0 eV": 0.82, "0 to 0.3 eV": 0.62, "0 to 1.5 eV": 0.75}, "shares_at_the_fermi_level_percent": {"V 3d": 46, "Fe 3d": 40, "Al 3p": 7, "the rest": 8}, "states_at_the_fermi_level_per_eV_per_atom_of_its_element": {"V 3d": 0.55, "Fe 3d": 0.96, "Al 3p": 0.17}}, "ground_state": {"method": "r²SCAN", "program": "our DFT code", "energy_above_hull_meV_per_atom": 59, "magnetic_order": "ferrimagnetic"}, "notes_on_the_results": {"notes": ["Within 1.5 eV of the Fermi level the density of states, per eV and atom and averaged over about 0.1 eV, is highest (1.59) at −1.45 eV. It stays above half of that from −2.12 to −0.18 eV, which reaches beyond those 1.5 eV. Within 1.5 eV of the Fermi level it is lowest (0.61) at the Fermi level."]}, "run_times": {"this_property": ["Our DFT code, r²SCAN single point with density of states (8 atoms, 9×9×9 k-mesh, 17×17×17 k-mesh for the density of states, spin-polarised): 33 s on 16 vCPUs (AMD EPYC)."]}}